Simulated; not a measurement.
{"formula": "Pd3Bi", "space_group": "Pmmn", "property": "orbital make-up of the electronic states", "method": {"name": "r²SCAN, with Löwdin's projections of the states", "program": "our DFT code", "known_error": "In our tests on 61 crystals, our DFT code and VASP agreed within 0.05 eV on a centre and 1 point on a share nine times in ten, but another choice of orbitals often changes a share by 10 to 60% of itself, and typically moves a centre by 0.1 eV, or by 0.3 for an early metal's d and 0.7 for a metal's p."}, "notes": ["Our DFT code projects the states on free atoms' orbitals, made orthogonal by Löwdin's method, and our own script averages over energy, so counts and shares are approximate.", "A shell's centre is the mean energy of the middle 80% of its filled states, over all its element's atoms, and its marks are the means around their 10% and 90% points. Its count includes its share of the bonds, so a formally empty shell has one too.", "Energies are from the Fermi level, and states are counted down to −12 eV, or −17 for Bi 6s and Bi 6p. A shell may have gaps between its marks, so its centre is a mean and needn't be a level. Weight in a distant band can pull a mark far out, and the centre too.", "Densities of states are of both spins, and are converged to about 5%, except beside narrow peaks and in dips. Those at the Fermi level are averaged over about 0.1 eV, so beside a steep edge they take in its tail.", "The rest of the states lies in shells that aren't named, such as most elements' outer s, or in no orbital, as between the atoms. Most metals' empty p shells aren't projected on, so their neighbours' counts and shares take in part of that weight.", "These states are calculated without spin–orbit coupling, which would split Bi 6p."], "values": {"filled_shells": {"Pd 4d": {"electrons_per_atom": 9.4, "centre_eV": -2.63, "lower_mark_eV": -4.5, "upper_mark_eV": -1.0}, "Bi 6s": {"electrons_per_atom": 1.7, "centre_eV": -11.22, "lower_mark_eV": -12.3, "upper_mark_eV": -2.8}, "Bi 6p": {"electrons_per_atom": 3.0, "centre_eV": -4.23, "lower_mark_eV": -5.9, "upper_mark_eV": -0.9}}, "states_at_the_fermi_level_per_eV_per_atom": 0.49, "mean_states_per_eV_per_atom_in_ranges_from_the_fermi_level": {"−1.5 to 0 eV": 1.09, "−0.3 to 0 eV": 0.44, "0 to 0.3 eV": 0.5, "0 to 1.5 eV": 0.36}, "shares_at_the_fermi_level_percent": {"Pd 4d": 54, "Bi 6p": 24, "Bi 6s": 8, "the rest": 14}, "states_at_the_fermi_level_per_eV_per_atom_of_its_element": {"Pd 4d": 0.35, "Bi 6s": 0.15, "Bi 6p": 0.46}}, "structure": {"origin_choice": 2, "cell": {"a": 4.74, "b": 5.792, "c": 5.034}, "sites": [["Pd", "2a", 0.25, 0.25, 0.1826], ["Pd", "4e", 0.25, 0.0005, 0.6719], ["Bi", "2b", 0.25, 0.75, 0.1805]], "relaxed_in": "r²SCAN", "starting_structure": "a calculated one from the Open Quantum Materials Database"}, "ground_state": {"method": "r²SCAN", "program": "our DFT code", "energy_above_hull_meV_per_atom": 0, "magnetic_order": "none"}, "notes_on_the_results": {"notes": ["Within 1.5 eV of the Fermi level the density of states, per eV and atom and averaged over about 0.1 eV, is highest (1.85) at the lower end of that range. Within 1.5 eV of the Fermi level it is lowest (0.24) at +1.20 eV."]}, "run_times": {"this_property": ["Our DFT code, r²SCAN single point with density of states (8 atoms, 336 k-points, 2,184-point k-mesh for the density of states): 24 s on 16 vCPUs (AMD EPYC)."]}}